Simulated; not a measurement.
{"formula": "BaCaMgZn", "space_group": "F-43m", "property": "optical response and colour of a metal", "method": {"name": "r²SCAN", "program": "dft", "known_error": "In our tests on 21 metals, its reflectance near 633 nm missed the measured one by 4 percentage points in the median, but by 19 to 28 in copper, TiN and AuAl₂, and in an earlier test by 38 in VN."}, "notes": ["The spectrum is that of independent particles, without local fields or spin–orbit coupling. The free electrons' damping isn't calculated, but taken as 0.1 eV. The transitions between bands are smeared by 0.1 eV, and their lifetimes, which would smooth peaks and dips, are left out.", "A reflectance is a flat surface's at normal incidence, and the colour is that of its mirror reflection in daylight. They and ε are means over polarisations. The film is free-standing and has that mean ε, and the sunlight is AM1.5G. The sphere is far smaller than the wavelength, and a value for a range is a mean over photon energy.", "The lowest plasmon is taken as the first energy at which ε₁ rises through zero with an ε₂ under 2, or under 5 if that zero is sharp. The strongest peak of energy loss can lie far higher. Over 8 eV ε₁ often grazes zero, so the plasmon can be many eV wide, and another zero could have counted. Its energy hasn't been tested against measurement."], "structure": {"cell": {"a": 8.055}, "sites": [["Ba", "4a", 0, 0, 0], ["Ca", "4b", 0.5, 0.5, 0.5], ["Mg", "4c", 0.25, 0.25, 0.25], ["Zn", "4d", 0.75, 0.75, 0.75]], "relaxed_in": "r²SCAN", "starting_structure": "a calculated one from the Alexandria database"}, "values": {"unscreened_plasma_energy_of_free_electrons_eV": 3.32, "lowest_plasmon_eV": 8.75, "interband_onset_eV": null, "reflectance_percent": {"450 nm": 53, "550 nm": 60, "633 nm": 59, "650 nm": 59}, "permittivity_at_633_nm": {"ε1": -6.7, "ε2": 13}, "interband_ε2": {"0.5 eV": 84, "0.75 eV": 29, "1 eV": 21, "1.25 eV": 16, "1.5 eV": 15, "2 eV": 12, "3 eV": 6.3, "5 eV": 2.6}, "plasmonic_quality_−ε1/ε2_at_633_nm": 0.53, "colour_CIELAB": {"L*": 81, "a*": -2, "b*": 6, "C*": 7}, "sunlight_absorbed_by_an_opaque_piece_percent": 38, "daylight_through_a_10_nm_film_percent": 38, "absorption_of_a_small_sphere_in_water_um2_per_um3": {"400 to 700 nm": 32, "700 to 1350 nm": 7.9}, "mean_interband_ε2_from_800_to_2500_nm": 26}, "ground_state": {"method": "r²SCAN", "program": "dft", "energy_above_hull_meV_per_atom": 107, "magnetic_order": "none"}, "notes_on_the_results": {"notes": ["With the transitions between bands, the lowest plasmon lies at 8.75 eV, where the mean ε₁ rises through zero and ε₂, with the free electrons' part, is 0.43.", "Up to 8 eV, the mean ε₂ of the transitions between bands has a local peak of 2.9 at 5.6 eV. It is already over 1 at 0.3 eV, the lowest energy that is looked at, so no onset is given. A clear window, in which it stays under 1 just above the plasmon, is looked for only where the plasmon lies under 5 eV.", "Between 0.5 and 5 eV, a small sphere of it in water absorbs with its most prominent peak at 4.61 eV, where its cross-section for each volume is 186 μm² per μm³ and ε is −2.7 + 2.4i. The sphere's plasmon needs ε₁ near −3.5 and a small ε₂."]}, "run_times": {"this_property": ["r²SCAN single point with independent-particle optics (4 atoms, 8×8×8 k-mesh, 68 bands, k·p interpolation between the k-points): 34 s on 4 vCPUs (Intel Xeon)."]}}